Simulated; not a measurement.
{"formula": "MoMnGa", "space_group": "I4mm", "property": "relaxed structure and formation energy", "method": {"name": "r²SCAN", "program": "dft", "known_error": "On magnetic metals in our tests, it missed measured formation enthalpies by 0.08 eV per atom and volumes by 2% on average. Its competing phases and elements may have used any of our builds. Put on one zero, their energies agreed within 0.13 meV per atom in nine of ten, but about one magnetic run in fifty ended in another state."}, "notes": ["A learned potential took the relaxation's first steps, and DFT finished it. No distortion of lower symmetry was looked for, except any that an order of spins or orbitals brings, so the crystal may be unstable against one.", "The hull is built from a list of measured and predicted phases of these elements, in the same method. Most of those were relaxed by a learned potential and then loosely by DFT, which in a few left the potential's cell as it was.", "In our tests the cohesive energies of 22 transition metals missed by 0.4 eV per atom on average, and a compound carries its elements' errors in proportion.", "The states at the Fermi level are averaged over about 0.1 eV.", "The formation energy is relative to bcc Mo, antiferromagnetic δ-Mn (lower in r²SCAN than its usual form) and α-Ga.", "Our list of phases has no other structure of this formula, so none was compared.", "r²SCAN can give a metal moments that are too large, or that the real one lacks, and can choose the wrong order.", "r²SCAN's large moments on Mn made several metals' volumes over 5% too large in our tests."], "caution": "Some of these results are doubtful; see the notes after them.", "structure": {"cell": {"a": 3.183, "c": 8.502}, "sites": [["Mo", "2a", 0, 0, 0], ["Mn", "2a", 0, 0, 0.3377], ["Ga", "2a", 0, 0, 0.6745]], "relaxed_in": "r²SCAN", "before_relaxation": {"source": "a calculated one from the Alexandria database", "space_group": "I4mm", "cell": {"a": 3.004, "c": 9.096}, "sites": [["Mo", "2a", 0, 0, 0], ["Mn", "2a", 0, 0, 0.3521], ["Ga", "2a", 0, 0, 0.6896]]}}, "values": {"formation_energy_eV_per_atom": -0.056, "energy_above_hull_meV_per_atom": 144, "cohesive_energy_eV_per_atom": 3.96, "band_gap_eV": 0.0, "states_at_fermi_level_per_eV_per_atom": 0.53, "unenhanced_sommerfeld_coefficient_mJ_per_K2_per_mol_of_atoms": 1.25, "density_g_per_cm3": 8.51, "volume_Å3_per_atom": 14.36, "magnetic_order": "antiferromagnetic", "kind_of_order_is_decided_in_this_method": true, "net_moment_μB_per_formula_unit": 0.0, "dimensions_of_bonding": 3, "is_polar": true, "nearest_neighbours_Å": {"Mn–Ga": 2.64, "Mo–Mn": 2.64}, "neighbours": {"Mo": "5 Mn (4 at 2.64 and 1 at 2.87 Å), 5 Ga (4 at 2.70 and 1 at 2.77 Å) and 4 Mo at 3.18 Å", "Mn": "5 Mo (4 at 2.64 and 1 at 2.87 Å) and 5 Ga (4 at 2.64 and 1 at 2.86 Å)", "Ga": "5 Mn (4 at 2.64 and 1 at 2.86 Å) and 5 Mo (4 at 2.70 and 1 at 2.77 Å)"}, "shortest_distances_of_other_pairs_Å": {"Mn–Mn": 3.18, "Ga–Ga": 3.18}, "lowest_mixture_of_other_formulas": [{"formula": "Mo3Ga", "space_group": "Pm-3n", "share_of_atoms": 0.444, "formation_energy_eV_per_atom": -0.187, "structure_is_from": "the Materials Project"}, {"formula": "MnGa", "space_group": "P4/mmm", "share_of_atoms": 0.333, "formation_energy_eV_per_atom": -0.236, "structure_is_from": "the Materials Project"}, {"formula": "Mn3Ga", "space_group": "I4/mmm", "share_of_atoms": 0.222, "formation_energy_eV_per_atom": -0.172, "structure_is_from": "the Materials Project"}], "energy_above_that_mixture_meV_per_atom": 144}, "notes_on_the_results": {"notes": ["In its magnetic order, a distortion shifts atoms by up to 0.02 Å, which is averaged out in the structure that is given."]}, "run_times": {"relaxation_and_ground_state": ["The learned potential PET-OMat, first guess at the structure, which DFT may not use (3 atoms): 11 s on 4 vCPUs (AMD EPYC).", "r²SCAN single point, 2 runs (3 atoms, spin-polarised): 8 s (243 k-points) and 18 s (972 k-points, light settings) on 4 vCPUs (AMD EPYC).", "r²SCAN relaxation, 2 runs (3 atoms, spin-polarised): 12 s (864 k-points, 3 steps) and 22 s (972 k-points, 7 steps) on 4 vCPUs (AMD EPYC).", "r²SCAN relaxation, 3 runs (spin-polarised): from 10 s (6 atoms, 432 k-points, 6 steps) to 19 s (12 atoms, 288 k-points, 6 steps) on 16 vCPUs (AMD EPYC), summing to 48 s.", "r²SCAN single point, 11 runs (spin-polarised, light settings): from 10 s (3 atoms, 972 k-points) to 28 s (12 atoms, 400 k-points) on 4 vCPUs (AMD EPYC), summing to 2.7 min.", "r²SCAN single point, 4 runs (spin-polarised): from 13 s (12 atoms, 500 k-points, light settings) to 39 s (12 atoms, 1,350 k-points) on 16 vCPUs (AMD EPYC), summing to 80 s.", "r²SCAN single point with band energies (12 atoms, 1,350 k-points, bands at 162 k-points, spin-polarised): 36 s on 16 vCPUs (AMD EPYC).", "Together these used 59 vCPU-minutes."]}}